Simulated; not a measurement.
{"formula": "Zn3Ti2O7", "space_group": "Cmc2_1", "property": "large polarons", "method": {"name": "r²SCAN, by Fröhlich's model and Feynman's solution of it, from the band masses, the Born charges and the vibrations at Γ", "program": "dft", "known_error": "In our tests on six simple semiconductors and halides, the electrons' coupling lay within 20% of the value that follows from measurements in five (listed by Devreese, arXiv:cond-mat/0004497) and was half of it in CuCl (whose measured phonon we took from memory), and holes, edges of d or f bands and compounds of Pb, Bi or Po weren't tested."}, "notes": ["Masses are in electron masses, at the polar phonons' energy from each band edge, and α is the Fröhlich coupling. The model leaves out short-range forces, which can trap a carrier whatever its α.", "Here k is in the reciprocal vectors of the cell that is given.", "The remaining notes are on the crystal's structure and ground state.", "The gap in r²SCAN is typically 20 to 30% too narrow, by our tests."], "values": {"electron_frohlich_coupling": 3.81, "electron_polaron_binding_meV": 298, "electron_polaron_mass_m_e": null, "hole_frohlich_coupling": null, "hole_polaron_binding_meV": null, "hole_polaron_mass_m_e": null, "mean_longitudinal_polar_phonon_meV": 76}, "structure": {"cell": {"a": 18.09, "b": 5.168, "c": 5.225}, "sites": [["Zn", "4a", 0, 0.2442, 0], ["Zn", "8b", 0.1991, 0.2717, 0.0772], ["Ti", "8b", 0.1037, 0.2527, 0.5421], ["O", "4a", 0, 0.1319, 0.5875], ["O", "8b", 0.0779, 0.4283, 0.2042], ["O", "8b", 0.1299, 0.0777, 0.8441], ["O", "8b", 0.2046, 0.3588, 0.4567]], "relaxed_in": "r²SCAN", "starting_structure": "a calculated one from the Alexandria database"}, "ground_state": {"method": "r²SCAN", "program": "dft", "energy_above_hull_meV_per_atom": 68, "magnetic_order": "none"}, "notes_on_the_results": {"notes": ["ε∞ is 5.74 and ε₀ is 66.5, and 1/ε∞ − 1/ε₀, as a mean over directions, is 0.159. The longitudinal polar modes that screen most lie between 54 and 91 meV.", "Electrons, at the zone-boundary point k = (1, 0, 0): the conductivity mass is 2.3, and α uses ⟨√m⟩² = 3.0. Summed over the polar modes, α is 3.81, and with a mean phonon of 74 meV the length √(ħ/2mω) is 4.2 Å. The polaron is bound by 298 meV, and its mass is 10. With the band's anisotropy, the coupling adds to the polaron's mass, to first order, as α = 5.48 would in a round band. By direction and band, the masses run from about 1.2 to 260 or more, so one mass stands for them only roughly. So heavy a carrier, with so short a length, may really be a small polaron, which this model doesn't describe. The band is no ellipsoid, and by a rough estimate its warping could change the polaron's mass by over a fifth. So the polaron's mass counts as no value. Another valley at a point near k = (0.09, 0.47, 0.43), 0.07 eV further from the gap, is left out.", "Holes, at a point near k = (1, 0.43, 0): the conductivity mass is 4.2, and α uses ⟨√m⟩² = 2.9. Summed over the polar modes, α is 3.74, and with a mean phonon of 76 meV the length √(ħ/2mω) is 4.1 Å. The polaron is bound by 299 meV, and its mass is 10. By direction and band, the masses run from about 1.8 to 9.4 or more, so one mass stands for them only roughly. So heavy a carrier, with so short a length, may really be a small polaron, which this model doesn't describe. The conductivity mass and the polaron's mass are unsure, since they depend on how the band is interpolated and averaged between the calculated directions. Another valley at a point near k = (1, 0.13, 0), 0.07 eV further from the gap, is left out. None of these numbers for the holes counts as a value, since in some directions their band turns back short of the energy at which its mass is fitted, so that the fitted masses jump from one direction to the next.", "Each band within 0.12 eV of an edge is calculated out to 0.4 Å⁻¹ from it, and interpolated smoothly between the calculated directions. The conductivity mass is from the carriers' mean squared speed in those bands, by Boltzmann's weights. Their kT is set to two fifths of the phonons' energy, so that a parabolic band's current would be carried at that energy.", "For the coupling and the range of masses, a band is taken as a parabola in each direction, which understates α and the polaron's mass where it flattens further out. Where it doesn't reach the phonons' energy, the parabola is fitted where it comes nearest to that, and is rough. In the coupling, a split-off band counts by its Boltzmann factor at 300 K, or is left out if it's over 0.04 eV away and flat in some direction. A polaron's mass is the conductivity mass times the factor that Feynman's whole solution gives for the ellipsoid that best fits its band."]}, "run_times": {"this_property": ["r²SCAN DFPT Γ-point phonons, permittivity and Born charges with their ground state (24 atoms, 36 k-points, further k-points of its own for the field's response): 2.6 min on 4 vCPUs (AMD EPYC 9R45).", "r²SCAN single point with band energies (24 atoms, 36 k-points, bands at 56 k-points): 20 s on 16 vCPUs (AMD EPYC).", "r²SCAN single point with band energies, 2 runs (24 atoms, 36 k-points): 48 s (bands at 23 k-points) and 81 s (bands at 30 k-points) on 4 vCPUs (Intel Xeon).", "r²SCAN single point with band energies, 5 runs (24 atoms, 36 k-points): from 14 s (bands at 6 k-points) to 2.5 min (bands at 169 k-points) on 4 vCPUs (Intel Xeon), summing to 4.5 min.", "r²SCAN single point with band energies, 2 runs (24 atoms, 36 k-points): 12 s (bands at 33 k-points) and 13 s (bands at 36 k-points) on 16 vCPUs (Intel Xeon).", "Together these used 49 vCPU-minutes."]}}